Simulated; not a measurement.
{"material": "amorphous Zr₆₁Si₂₉Y₁₀ oxide", "family": "amorphous high-κ oxides", "design": {"base": "Zr", "second": "Y", "second_percent": 10, "third": "Si", "third_percent": 29, "fourth": null, "fourth_percent": 0, "nitrogen": 0}, "nominal_atomic_percent": {"O": 66.1, "Si": 9.83, "Y": 3.39, "Zr": 20.68}, "method": "One cell of this glass, which learned potentials quenched from the melt and DFT then relaxed. One cell's values scatter about the glass's. Springs kept the hot anions from pairing. So fast a quench leaves more disorder than a real glass has, and the composition may really crystallise or unmix. VASP then calculated the cells in r²SCAN+rVV10 at one k-point, without spin. A cell counts as relaxed if no force is over 0.15 eV/Å. A learned potential proposes how the ions follow a strain or a field, and directions in which it slides are pinned. That can leave one cell's modulus a fifth too high. The moduli are Voigt's averages, an upper bound. Neighbours are counted within 1.32 times the cation's usual distance to its three nearest anions, and their means are over the cations. The mean bond length averages each kind of bond's median. The formation energy is from the elements' crystals and molecules, whose runs had their own cutoff and k-meshes, with no correction. The electrons' responses are plain r²SCAN's. The spectrum is of independent electrons on a finer mesh, with the empty bands raised by HSE06's shift. Tauc's line is fitted where α is 30,000 to 200,000 per cm, and no gap is given where it ends well below the cells' lowest transitions. The index is at 633 nm, from ε∞ in a finite field, with that spectrum's dispersion.", "check_against_measurements": {"summary": "Against measurements on dense films and bulk glasses of oxides and oxynitrides, this method's mean error, and its root-mean-square error in a change, were: density 1% low and 5% (45 cases); Young's modulus 18% low and 21% (29 cases); index 1% high and 3% (34 cases); dielectric constant κ 3% low and 37% (76 cases); Tauc gap 13% low and 23% (31 cases, and 1 with no value). Over amorphous materials of all sorts, they were 1% high and 2% for 50 bond lengths, and 1% high and 13% for 53 coordination numbers. No formation energy or thermal conductivity was compared.", "properties": {"density": {"bar": "met", "least_change_taken_as_resolved": "12%"}, "Young's modulus": {"bar": "missed, with an error in a change of 21% (23% among films), against a bar of 11% and 64% for predicting no change", "least_change_taken_as_resolved": "26%"}, "refractive index": {"bar": "missed, with an error in a change of 4.1% among films, against a bar of 3.5% and 19% for predicting no change", "least_change_taken_as_resolved": "7%"}, "dielectric constant κ": {"bar": "missed, with an error in a change of 37% (45% among films), against a bar of 15% and 90% for predicting no change", "least_change_taken_as_resolved": "57%"}, "Tauc gap": {"bar": "missed, with an error in a change of 23%, against a bar of 9% and 39% for predicting no change", "least_change_taken_as_resolved": "26%"}, "mean bond length": {"bar": "missed, with an error in a change of 2.7% among films, against a bar of 2% and 22% for predicting no change", "least_change_taken_as_resolved": "4%"}, "mean coordination number": {"bar": "missed, with an error in a change of 13% (15% among films), against a bar of 10% and 69% for predicting no change", "least_change_taken_as_resolved": "17%"}}}, "known_limit": "In the comparison with measurements, five of nine films with much La or Zr had a calculated κ of 1.6 to 1.8 times the measured one, though two of LaLuO₃ had a third too little. So a rise in κ that comes from adding either may not be real.", "atoms_in_the_cell": {"O": 65, "Si": 10, "Y": 2, "Zr": 21}, "density_g_per_cm3": 4.559, "youngs_modulus_gpa": 122.273, "mean_coordination": 5.758, "mean_bond_length_angstrom": 2.051, "formation_energy_ev_per_atom": -3.432, "bulk_modulus_gpa": 103.474, "shear_modulus_gpa": 46.918, "failures": [], "structure_from_the_learned_potential": {"cubic_cell_side_angstrom": 10.769, "positions_angstrom": {"O": [[6.997, 9.1, 1.278], [4.187, 6.12, 7.462], [1.623, 9.367, 1.802], [7.469, 2.848, 2.16], [4.36, 9.62, 0.778], [2.813, 2.19, 3.498], [7.513, 1.814, 5.204], [6.042, 7.923, 3.614], [3.231, 9.894, 9.196], [1.705, 4.74, 8.976], [1.764, 3.404, 1.54], [10.483, 5.231, 0.544], [1.343, 7.182, 0.009], [8.213, 6.108, 7.562], [7.522, 6.676, 5.048], [5.681, 9.2, 9.358], [3.637, 10.356, 4.215], [4.976, 1.782, 5.019], [8.655, 8.36, 9.592], [9.966, 5.948, 5.493], [4.024, 7.227, 9.842], [6.158, 5.724, 9.328], [10.557, 3.938, 7.44], [8.08, 6.566, 0.609], [8.565, 8.935, 6.877], [3.729, 8.262, 2.815], [0.954, 4.847, 3.784], [1.74, 0.645, 7.193], [0.686, 7.59, 3.981], [5.902, 3.29, 8.604], [8.842, 0.319, 2.213], [9.901, 0.66, 6.355], [4.705, 3.966, 2.379], [8.353, 10.632, 8.983], [3.232, 6.615, 4.459], [9.86, 2.804, 1.591], [10.722, 9.583, 8.459], [0.084, 10.692, 0.15], [6.19, 0.567, 7.145], [9.656, 8.523, 1.343], [1.215, 2.031, 9.233], [2.968, 6.003, 1.646], [1.53, 5.589, 6.601], [5.033, 4.899, 4.77], [0.895, 2.175, 5.482], [2.745, 8.467, 6.507], [0.976, 10.115, 4.941], [10.521, 6.478, 8.649], [5.598, 8.36, 6.731], [7.888, 4.251, 5.932], [7.957, 1.283, 0.139], [5.366, 6.988, 1.263], [3.611, 3.912, 10.569], [6.308, 10.33, 4.608], [8.266, 2.513, 7.957], [8.211, 4.113, 10.345], [0.665, 0.829, 2.625], [4.823, 1.009, 2.486], [5.151, 0.974, 10.042], [7.01, 5.394, 2.725], [8.558, 8.748, 3.923], [2.472, 0.837, 0.517], [9.61, 3.108, 4.155], [9.533, 6.084, 2.911], [3.463, 3.552, 7.261]], "Si": [[6.265, 0.875, 5.576], [8.438, 5.794, 6.004], [0.686, 0.551, 5.944], [1.275, 0.116, 1.313], [0.587, 5.371, 7.887], [8.562, 1.797, 1.589], [3.955, 1.138, 3.893], [4.612, 10.241, 10.066], [9.12, 9.351, 8.298], [10.732, 6.103, 4.049]], "Y": [[10.353, 9.582, 3.226], [6.58, 3.579, 4.042]], "Zr": [[7.135, 8.594, 5.531], [4.1, 8.178, 7.911], [1.62, 2.824, 7.534], [1.732, 5.005, 0.318], [8.625, 10.048, 0.347], [2.478, 8.555, 4.57], [3.661, 2.596, 1.418], [4.676, 6.008, 2.973], [3.046, 7.884, 0.87], [7.669, 4.423, 8.522], [6.9, 1.355, 8.868], [7.826, 7.37, 2.64], [5.277, 9.572, 2.682], [0.635, 2.871, 3.26], [1.344, 0.078, 9.217], [3.399, 5.258, 5.892], [10.083, 7.088, 10.567], [9.294, 2.602, 6.034], [8.59, 4.594, 1.442], [6.287, 7.423, 10.404], [4.43, 4.625, 8.906]]}}, "structure_relaxed_by_dft": {"cubic_cell_side_angstrom": 10.753, "positions_angstrom": {"O": [[6.98, 9.107, 1.278], [4.119, 6.124, 7.493], [1.616, 9.361, 1.799], [7.45, 2.847, 2.155], [4.338, 9.614, 0.785], [2.795, 2.187, 3.508], [7.501, 1.796, 5.222], [6.025, 7.908, 3.623], [3.229, 9.916, 9.169], [1.683, 4.73, 8.986], [1.774, 3.37, 1.524], [10.457, 5.23, 0.52], [1.338, 7.166, 0.023], [8.239, 6.12, 7.573], [7.521, 6.649, 5.044], [5.699, 9.264, 9.362], [3.627, 10.33, 4.23], [4.965, 1.775, 5.02], [8.654, 8.361, 9.564], [9.984, 5.946, 5.478], [4.048, 7.275, 9.847], [6.173, 5.732, 9.281], [10.407, 3.922, 7.539], [8.067, 6.553, 0.579], [8.556, 8.92, 6.853], [3.729, 8.252, 2.81], [0.939, 4.859, 3.693], [1.78, 0.673, 7.173], [0.681, 7.587, 3.954], [5.922, 3.271, 8.623], [8.819, 0.319, 2.21], [9.901, 0.642, 6.366], [4.704, 3.948, 2.374], [8.356, 10.627, 8.964], [3.225, 6.583, 4.447], [9.845, 2.797, 1.576], [10.727, 9.589, 8.439], [0.054, 10.693, 0.15], [6.135, 0.544, 7.152], [9.634, 8.502, 1.338], [1.197, 2.079, 9.178], [2.992, 5.997, 1.628], [1.51, 5.198, 6.571], [5.05, 4.867, 4.773], [0.872, 2.194, 5.48], [2.699, 8.409, 6.501], [0.985, 10.108, 4.926], [10.58, 6.539, 8.579], [5.579, 8.324, 6.73], [7.896, 4.253, 5.964], [7.926, 1.278, 0.139], [5.407, 6.995, 1.27], [3.616, 3.907, 10.56], [6.296, 10.307, 4.607], [8.216, 2.461, 7.925], [8.199, 4.075, 10.328], [0.654, 0.837, 2.62], [4.81, 0.992, 2.496], [5.101, 1.031, 10.091], [6.989, 5.39, 2.716], [8.531, 8.735, 3.905], [2.443, 0.833, 0.483], [9.568, 3.121, 4.153], [9.497, 6.091, 2.888], [3.531, 3.527, 7.276]], "Si": [[6.241, 0.865, 5.585], [8.458, 5.798, 6.013], [0.705, 0.554, 5.946], [1.256, 0.12, 1.306], [0.546, 5.312, 7.889], [8.54, 1.797, 1.584], [3.934, 1.131, 3.903], [4.589, 10.266, 10.071], [9.127, 9.354, 8.264], [10.707, 6.105, 4.006]], "Y": [[10.324, 9.572, 3.23], [6.614, 3.574, 4.054]], "Zr": [[7.115, 8.564, 5.514], [4.072, 8.193, 7.906], [1.65, 2.885, 7.471], [1.729, 4.982, 0.335], [8.615, 10.037, 0.33], [2.473, 8.537, 4.553], [3.683, 2.575, 1.399], [4.696, 5.987, 2.951], [3.026, 7.891, 0.875], [7.707, 4.396, 8.494], [6.863, 1.335, 8.877], [7.799, 7.372, 2.608], [5.284, 9.566, 2.668], [0.619, 2.87, 3.249], [1.346, 0.138, 9.203], [3.441, 5.246, 5.884], [10.077, 7.089, 10.532], [9.277, 2.578, 6.048], [8.576, 4.6, 1.426], [6.284, 7.431, 10.367], [4.457, 4.608, 8.905]]}}, "run_times": ["melt and quench on the learned potential PET-MAD-S 1.6 (with VASP's single points, to correct its pressure), 6 runs (98 to 103 atoms): 6,586 to 7,654 s each on 4 vCPUs (AMD EPYC).", "r²SCAN+rVV10 relaxation in VASP, 6 runs (98 to 103 atoms): 299 to 1,229 s each on 16 vCPUs (AMD EPYC).", "r²SCAN response to a field in VASP, 4 runs (98 to 103 atoms): 1,284 to 2,010 s each on 16 vCPUs (AMD EPYC).", "r²SCAN+rVV10 force constants in VASP, 4 runs (98 to 103 atoms): 430 to 683 s each on 16 vCPUs (AMD EPYC, Intel Xeon).", "r²SCAN+rVV10 elastic constants in VASP, 6 runs (98 to 103 atoms): 656 to 1,154 s each on 16 vCPUs (AMD EPYC).", "HSE06 levels in VASP, 4 runs (98 to 103 atoms): 203 to 332 s each on 16 vCPUs (AMD EPYC, Intel Xeon).", "r²SCAN optical spectrum in VASP, 4 runs (98 to 103 atoms): 575 to 1,023 s each on 16 vCPUs (AMD EPYC)."]}